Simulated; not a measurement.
{"formula": "Sc4O", "space_group": "Pm-3m", "property": "Bader charges", "method": {"name": "r²SCAN, with Bader's analysis of the density", "program": "our DFT code", "known_error": "In our tests on over 100 crystals, our DFT code's and VASP's mean charges of an element differed by 0.01 e in the median, and by about 0.3 e at most, in perchlorates, where our DFT code's match a calculation with all the electrons."}, "notes": ["Sites are numbered by element in the order of the structure's list, and are given only where an element's atoms differ by 0.05 e or more.", "A Bader charge is not an oxidation state: in a salt it's usually smaller, and in an alloy it also counts how the atoms share the space.", "Our own script averages the atoms' charges, and gives any maximum of the density on a bond between two like atoms of a non-metal or metalloid to those atoms.", "Electrons between the atoms, as in an electride, count as an atom's unless the density has a maximum there.", "The remaining notes are on the crystal's structure and ground state.", "r²SCAN can give a metal moments that are too large, or that the real one lacks, and can choose the wrong order."], "caution": "The crystal's structure or ground state is in some doubt; see the notes after the results.", "values": {"mean_charges_e": {"Sc": 0.4, "O": -1.61}, "charges_of_unlike_sites_e": {"Sc1": 0.21, "Sc2": 0.47}, "mean_basin_volumes_Å3": {"Sc": 20.5, "O": 13.3}}, "structure": {"cell": {"a": 4.568}, "sites": [["Sc", "1a", 0, 0, 0], ["Sc", "3c", 0, 0.5, 0.5], ["O", "1b", 0.5, 0.5, 0.5]], "relaxed_in": "r²SCAN", "starting_structure": "a calculated one from the Alexandria database"}, "ground_state": {"method": "r²SCAN", "program": "our DFT code", "energy_above_hull_meV_per_atom": 88, "magnetic_order": "ferromagnetic"}, "notes_on_the_results": {"notes": ["The remaining notes are on the crystal's structure and ground state.", "Another structure of this formula, one from Alexandria in space group Cmce, lies 68 meV per atom below the crystal."]}, "run_times": {"this_property": ["Our DFT code, r²SCAN single point with Bader charges (5 atoms, 1,024 k-points, spin-polarised): 26 s on 4 vCPUs (AMD EPYC)."]}}